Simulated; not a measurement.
{"material": "amorphous Al₅₁Si₂₀Y₁₅La₁₄ oxide", "nominal_atomic_percent": {"Al": 19.62, "La": 5.38, "O": 61.54, "Si": 7.69, "Y": 5.77}, "how_its_cells_were_made": "The learned potential PET-MAD-S 1.6 cooled 6 melts of about 100 atoms (starting temperature 3300 to 4100 K) at 72 to 90 K/ps, with its pressure corrected to DFT's, to 45% of their starting temperature, and then to 300 K in a few ps. VASP, in r²SCAN+rVV10 without spin, then relaxed each glass's atoms and volume at 0 K. Springs kept the hot anions from pairing. So fast a quench leaves more disorder than a real glass has, and the composition may really crystallise or unmix.", "cell": "Number 2 of 6. One cell's values scatter about the glass's.", "atoms_in_the_cell": {"Al": 20, "La": 6, "O": 62, "Si": 7, "Y": 6}, "structure": {"method": "A learned potential's quench, last relaxed in r²SCAN+rVV10 by our DFT code.", "cubic_cell_side_angstrom": 11.07, "positions_angstrom": {"Al": [[5.65, 4.56, 8.32], [2.33, 10.07, 3.92], [1.62, 3.64, 10.09], [7.64, 8.57, 2.87], [2.57, 1.01, 1.46], [4.54, 4.64, 0.11], [0.55, 8.4, 6.56], [5.62, 6.34, 4.64], [1.08, 0.68, 8.93], [5.46, 2.25, 1.67], [3.01, 9.8, 7.18], [8.17, 2.92, 0.06], [8.07, 10.83, 6.11], [4.51, 4.42, 3.3], [9.16, 1.67, 8.17], [6.08, 0.06, 3.9], [5.5, 9.49, 8.86], [8.18, 4.12, 8.1], [3.32, 9.6, 10.97], [10.73, 8.69, 3.66]], "La": [[4.9, 7.79, 1.95], [1.67, 5.65, 4.12], [10.26, 5.92, 0.82], [2.81, 6.81, 9.31], [3.07, 1.86, 5.0], [4.26, 1.59, 9.42]], "O": [[4.11, 6.15, 3.57], [9.76, 6.12, 3.05], [8.49, 0.1, 7.81], [3.9, 8.96, 9.45], [5.19, 9.72, 4.55], [1.7, 4.14, 8.37], [3.77, 2.67, 7.28], [0.49, 10.32, 4.0], [8.92, 10.15, 10.99], [5.69, 4.55, 4.63], [10.91, 1.73, 8.2], [2.88, 0.42, 3.09], [8.31, 4.68, 0.33], [8.4, 3.84, 3.86], [6.93, 8.65, 9.38], [7.24, 8.1, 1.18], [4.86, 9.62, 7.18], [10.74, 4.6, 4.94], [9.79, 5.06, 8.09], [4.74, 9.78, 0.86], [0.22, 3.82, 0.05], [5.15, 4.04, 1.69], [6.95, 10.26, 2.67], [8.38, 2.75, 9.36], [6.81, 0.73, 5.37], [8.94, 2.9, 6.86], [5.0, 6.34, 11.03], [10.67, 3.84, 2.48], [2.76, 10.4, 5.55], [2.5, 8.09, 0.38], [9.29, 7.15, 9.86], [5.26, 3.75, 9.84], [5.78, 11.05, 9.57], [1.89, 1.92, 9.96], [0.76, 1.51, 5.51], [2.86, 4.67, 10.76], [2.19, 4.25, 5.98], [6.85, 1.86, 0.69], [0.05, 10.5, 9.64], [6.57, 3.56, 7.26], [2.57, 8.59, 2.96], [6.58, 7.34, 3.59], [0.54, 7.76, 4.9], [9.09, 8.91, 3.64], [4.07, 5.24, 7.79], [0.09, 10.09, 6.59], [4.01, 1.75, 0.82], [2.57, 0.06, 8.23], [3.01, 3.6, 3.51], [9.59, 1.97, 0.77], [7.1, 5.48, 8.67], [2.13, 8.25, 7.34], [10.42, 7.68, 7.66], [0.57, 6.29, 9.63], [1.4, 6.39, 1.93], [5.51, 1.69, 3.36], [2.11, 10.71, 0.44], [0.91, 1.66, 1.59], [9.44, 0.37, 5.2], [5.35, 7.39, 5.99], [7.29, 9.26, 6.2], [0.19, 8.69, 1.85]], "Si": [[10.29, 6.47, 8.74], [3.0, 4.08, 7.36], [5.73, 8.96, 5.89], [9.74, 4.63, 3.66], [11.0, 0.1, 5.37], [1.65, 7.96, 1.75], [10.9, 2.8, 1.26]], "Y": [[10.8, 10.8, 0.66], [7.13, 2.91, 5.25], [7.17, 6.7, 10.48], [9.19, 9.39, 9.0], [6.86, 10.47, 0.42], [0.05, 3.44, 6.74]]}}, "density": {"method": "The volume that VASP's r²SCAN+rVV10 gave after the learned potential's quench.", "known_error": "It was 4% from the measured density (root mean square) in 45 oxide glasses and dense films.", "g_per_cm3": 3.79}, "thermal_conductivity": {"method": "Calculated by the harmonic theory of Allen and Feldman, in r²SCAN+rVV10 without spin, by our plane-wave PAW DFT code. That relaxed the cell's atoms again at its volume, to 0.003 eV/Å, and found its force constants by perturbation theory, at 500 eV and Γ. They were interpolated to 4×4×4 wavevectors, with the long-ranged forces of the Born charges. A mode's diffusivity sums its couplings to the others by the heat flux, and we gave that sum's delta function a Gaussian's standard deviation of 1.3 meV, which is four spacings of the lower half of the modes. The modes have Bose–Einstein statistics, and the structure is frozen at every temperature. Anharmonicity, the long free paths of sound waves, any electrons' heat and a film's interfaces are left out.", "known_error": "It usually reads low, and it failed its check on films. For about 55 bulk oxide glasses at room temperature, it gave a median 0.8 of the measured value, and 0.65 to 1.1 for eight in ten. About a quarter of those were measured as diffusivities, which we multiplied by our own heat capacities. For 19 oxide and nitride films the median was 0.8 too, but that range was 0.5 to 1.6, and it predicted the changes between one laboratory's films no better than assuming none. In–Zn and In–Ga–Zn oxides read 0.45 to 0.75, and no oxide of Hf or Zr could be checked. Other temperatures are nearly unchecked, and the cold values can be much lower still, as Si₃N₄'s was at 100 K.", "at_300_k_w_per_m_k": 0.83, "along_x_y_and_z_at_300_k_w_per_m_k": [0.872, 0.772, 0.846], "by_temperature_w_per_m_k": {"100 K": 0.39, "150 K": 0.558, "200 K": 0.68, "250 K": 0.767, "300 K": 0.83, "400 K": 0.912, "500 K": 0.96, "600 K": 0.989}}, "dielectric_response": {"method": "Perturbation theory in r²SCAN+rVV10 by our DFT code, on a shifted 2×2×2 mesh, with the ions' part from the harmonic modes at Γ. One soft mode can dominate that part in a cell.", "known_error": "These weren't themselves checked against measurements. In 356 oxide cells both constants were a median 2% above those of a method in VASP, whose static constant erred by about 25% against measured oxides. That one was 1.6 to 1.8 times too high for five of nine films with much La or Zr, and only 0.4 to 0.6 of the four highest measured constants, those of Nb₂O₅, SrTa₂O₆, LaLuO₃ and a bismuth borate.", "electronic_dielectric_constant": 2.98, "static_dielectric_constant": 9.42, "mean_born_charges_e": {"Al": 2.67, "La": 3.92, "O": -1.94, "Si": 3.11, "Y": 3.62}}, "run_times": ["r²SCAN+rVV10 relaxation, perturbation theory with a field and Allen–Feldman sums in our DFT code (101 atoms): 550 s on 16 vCPUs (AMD EPYC)."]}